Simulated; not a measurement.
{"formula": "TmAlGe", "space_group": "Cmcm", "property": "Seebeck coefficient against doping and temperature", "of": {"carriers": "electrons"}, "method": {"name": "Boltzmann equation at a constant relaxation time, on HSE06's bands without spin–orbit coupling, as our own script fitted them to its levels and r²SCAN's", "program": "Our DFT code and BoltzTraP2 26.3.1", "known_error": "In our tests on five undoped semimetals at 300 K, it had the wrong sign in two, and missed the measured coefficients by 8 to 79 μV/K, while it gave another, Fe₂VAl, a false gap of about 1 eV. In later tests with our DFT code on ScAs and WSi₂, whose bands overlap by over 1 eV, it had the right signs, and missed their small coefficients by up to 7 μV/K. Our only test on a doped crystal whose bands overlap by over 0.1 eV in r²SCAN was Cu₃SbSe₄, which is really a semiconductor, and there it missed measured coefficients by up to 370 μV/K. Those tests were with spin–orbit coupling."}, "notes": ["Each mass is that of one parabolic band with as many electrons and the same conductivity or Seebeck coefficient. Those are of the electrons alone, and count the undoped crystal's own among them. The Seebeck mass is null where no such band was found.", "The values without an axis are for grains of all orientations side by side.", "While one sign of carrier conducts, the coefficient depends on how the relaxation time changes with energy, and not on its length. The second set of values has scattering in proportion to the density of states, which in doped crystals missed measurements by more, nearly always falling short, and sometimes had the wrong sign. Among undoped semimetals it had the measured sign in CoSi, NbP, NbAs, TaAs and ScAs, but on r²SCAN's bands not in Fe₂VAl.", "Doping only moves the Fermi level in the static crystal's bands, which is crude at 10²¹ per cm³. Phonon drag and polarons are left out, and whether the crystal can be so doped or so heated isn't calculated.", "The remaining notes are on the crystal's structure and ground state.", "Tm is calculated as trivalent, with its 4f electrons held in the core, so their moment and levels are left out. Its PAW file is pslibrary's, regenerated with an added f projector that was set by agreement with VASP."], "caution": "Some of these results are doubtful; see the notes after them.", "values": {"seebeck_coefficient_microvolt_per_K": null}, "structure": {"cell": {"a": 4.004, "b": 10.286, "c": 5.67}, "sites": [["Tm", "4c", 0, 0.3108, 0.25], ["Al", "4a", 0, 0, 0], ["Ge", "4c", 0, 0.6081, 0.25]], "relaxed_in": "r²SCAN", "starting_structure": "a calculated one from the Materials Project"}, "ground_state": {"method": "r²SCAN", "program": "our DFT code", "energy_above_hull_meV_per_atom": 0, "magnetic_order_without_4f_moments": "none"}, "notes_on_the_results": {"notes": ["The interpolation misses further points by about 13 meV, which is more than our check allows. So the figures are only a guide, and aren't counted as this crystal's values.", "The bands are r²SCAN's, corrected by a fit to HSE06's own levels at 90 k-points. Near the edges the fit misses a point that is left out of it by about 8 meV, on average.", "The bands have an overlap of 2.25 eV, against an overlap of 1.94 eV in r²SCAN. A narrow gap or an overlap can change much with the method, and these results with it. The 4f electrons of Tm are held in the core. That leaves out their moments, which would scatter the carriers, and their levels, which may lie in the gap and trap them.", "Within 0.3 eV of their bottom, the conduction bands have minima at a point near k = (0.41, 0.01, 0.12) (4 valleys), at a point near k = (0.44, 0.21, 0.17) (8 valleys, 0.07 eV higher) and at a point near k = (0.55, 0.01, 0.29) (4 valleys, 0.17 eV higher). Here k is in the reciprocal axes of the conventional cell. Valleys with a barrier of under 15 meV between them count as one.", "These bands leave out spin–orbit coupling, which our DFT code can't give with the PAW files that we made to hold 4f in the core. It would change the coefficient wherever it splits or moves a band's edge. In VASP's r²SCAN, the bands have an overlap of 1.91 eV with it, and an overlap of 1.85 eV without.", "BoltzTraP2 interpolated the bands from 851 k-points that symmetry leaves distinct, and misses further points in and around the overlap by about 13 meV.", "If the real crystal has a gap, even HSE06 may leave it too narrow or closed, since the structure was relaxed without one, which can move the bonds that set it.", "The undoped crystal's own electrons and holes change the coefficient by 10 μV/K or more up to 10²¹ per cm³ at 300 K, up to 10²¹ at 600 K and up to 10²¹ at 900 K, and the second set's often at heavier doping and lower temperature too. Those values, of which some even have their sign reversed, hang on the overlap, and on giving electrons and holes the same relaxation time.", "The undoped values hang on the overlap, and the coefficient above all on the assumption that electrons and holes have the same relaxation time. At 300 K the two sets disagree even in its sign, so the bands alone don't settle it.", "No doping that was calculated gives the coefficient the carriers' own sign, so they have no power factor."]}, "run_times": {"this_property": ["Our DFT code, r²SCAN single point with band energies, 7 runs (6 atoms, 400 k-points): from 13 s (bands at 19 k-points) to 28 s (bands at 255 k-points) on 4 vCPUs (Intel Xeon), summing to 2.4 min.", "Our DFT code, r²SCAN single point with band energies (6 atoms, 400 k-points, bands at 288 k-points): 12 s on 16 vCPUs (Intel Xeon).", "Gaussian-process model of a hybrid's correction to the bands, 4 runs: 2 to 3 s each on 4 vCPUs (AMD EPYC), summing to 9 s.", "Our DFT code, HSE06 single point with band energies, 3 runs (6 atoms, 72 k-points, light settings): from 76 s to 3.0 min (both of those: bands at 20 k-points) on 16 vCPUs, summing to 6.2 min.", "BoltzTraP2, band interpolation and Boltzmann transport (6 atoms, 11 bands, 851 irreducible k-points): 56 s on 4 vCPUs (AMD EPYC).", "BoltzTraP2, band interpolation and search for valleys (6 atoms, 11 bands, 851 irreducible k-points): 41 s on 4 vCPUs (AMD EPYC).", "Together these used 2.0 vCPU-hours."]}}